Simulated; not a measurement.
{"material": "amorphous Dy₀.₇Hf₀.₃O₁.₂N₀.₃ on GaN", "family": "amorphous insulators on GaN and silicon carbide", "design": {"channel": "GaN", "host": "Dy", "guest": "Hf", "share": 0.3, "nitrogen": 0.2}, "what": "one cell of amorphous Dy₀.₇Hf₀.₃O₁.₂N₀.₃", "formula": "Dy28Hf12N12O48", "method": "Quenched from the melt with the learned potential PET-MAD, which also gave the vibrations, and relaxed with its cell in r²SCAN (our DFT code). The gap with vibrations is from one snapshot, so its difference from the gap at rest is noisy. A gap is at Γ. It passes over one filled level for every 20 anions, and up to as many empty ones that are spread over fewer than ten atoms. The optical permittivity is from r²SCAN in VASP.", "check_against_measurements": {"summary": "Barriers for holes were compared with 18 photoemission values from three groups, mostly of simple oxides on GaN. A change of insulator within one group's values was 0.63 eV off, against 1.03 eV for predicting no change, but among the metal oxides alone it was hardly better than predicting no change. Barriers for electrons failed the same check (1.6 eV off, no better than no change), and oxynitrides, the interface's own dipole and the other properties are unchecked.", "properties": {"barrier for holes": {"bar": "missed, with an error in a change of 0.63 eV, where 0.5 was allowed and predicting no change gives 1.03", "least_change_taken_as_resolved": "0.65 eV"}}, "failed": {"barrier for electrons": "an error in a change of 1.63 eV, against a bar of 0.50 and 1.60 for predicting no change"}}, "known_limit": "Against 12 measured cases on GaN and SiC, ten of this method's conduction edges were within about 0.8 eV, as often high as low. MgO's was about 3 eV too low, and that of an oxide of Al and Ti 1.5 eV too high. So a change in the barrier for electrons between insulators was no better than predicting none. Where our DFT code holds a lanthanide's 4f shell in the core, it uses pslibrary's PAW files with an added f projector. That projector was set by agreement with VASP, so a repeat in VASP isn't wholly independent.", "caveats": ["The learned potential treated Dy as Y. DFT has Dy with its 4f shell in the core, so the edges leave out any 4f levels.", "By our own rule, a cell is partly crystallised if its cations' strongest Bragg peak is over half a perfect crystal's. Glassy ones have 0.15 to 0.4 of it, and some lie between.", "The hybrid's gaps of these glasses can miss those of real films by about 2 eV either way. Silica's is 9.9 eV against a measured 8.9 (Afanas'ev and Stesmans, 2000), and MgO's barriers on GaN are 2.3 eV for holes and 0.1 for electrons, against a measured 1.2 and 2.8 (Supardan and colleagues, 2019)."], "quench_ps": 13.8, "partly_crystallised": false, "density_g_cm3": 8.456, "optical_permittivity_zz": 4.316, "gap_ev": {"r2scan": 3.09, "hse06": 3.854, "dielectric_dependent_pbe0": 4.442, "dielectric_dependent_pbe0_with_vibrations": 4.078}, "cations": {"Dy": {"anions_around": 5.893, "median_bond_angstrom": 2.271}, "Hf": {"anions_around": 5.667, "median_bond_angstrom": 2.112}}, "largest_force_left_ev_angstrom": 0.041, "structure_from_learned_potential": {"lattice_angstrom": [[11.463, 0.0, 0.0], [0.0, 11.463, 0.0], [0.0, 0.0, 11.463]], "sites_fractional": [["O", 0.4652, 0.6704, 0.9986], ["Dy", 0.5897, 0.9249, 0.187], ["Dy", 0.3512, 0.984, 0.3951], ["Dy", 0.7857, 0.7577, 0.4349], ["O", 0.6278, 0.4485, 0.8341], ["O", 0.2393, 0.8247, 0.7695], ["O", 0.0141, 0.7518, 0.8229], ["Dy", 0.6346, 0.1689, 0.4082], ["Dy", 0.4076, 0.7866, 0.6914], ["Hf", 0.5466, 0.0847, 0.8852], ["O", 0.7608, 0.7308, 0.8611], ["N", 0.5351, 0.5255, 0.3164], ["Dy", 0.1182, 0.927, 0.8792], ["Dy", 0.93, 0.6438, 0.9708], ["O", 0.7858, 0.9475, 0.795], ["O", 0.8478, 0.2427, 0.9898], ["O", 0.87, 0.6817, 0.6126], ["O", 0.0666, 0.5661, 0.0791], ["Dy", 0.987, 0.5511, 0.5285], ["N", 0.1184, 0.2778, 0.9588], ["Dy", 0.8092, 0.9086, 0.9848], ["Dy", 0.6612, 0.6297, 0.1934], ["O", 0.111, 0.0731, 0.1603], ["O", 0.7428, 0.4218, 0.628], ["N", 0.3339, 0.59, 0.5029], ["Hf", 0.2899, 0.2369, 0.8765], ["O", 0.344, 0.8193, 0.4971], ["Hf", 0.6148, 0.3283, 0.6986], ["O", 0.8933, 0.4902, 0.8544], ["Dy", 0.7571, 0.4083, 0.9659], ["N", 0.5244, 0.9169, 0.8223], ["O", 0.1825, 0.865, 0.3272], ["Dy", 0.0387, 0.8973, 0.2016], ["O", 0.4345, 0.1824, 0.7731], ["O", 0.1046, 0.73, 0.5651], ["N", 0.0063, 0.9709, 0.6757], ["O", 0.8041, 0.544, 0.0899], ["Dy", 0.296, 0.0279, 0.1169], ["O", 0.3079, 0.6028, 0.7565], ["O", 0.2972, 0.637, 0.2751], ["N", 0.0286, 0.3212, 0.2093], ["Hf", 0.8932, 0.8422, 0.7062], ["Dy", 0.1259, 0.1287, 0.6562], ["O", 0.6565, 0.6191, 0.5234], ["Hf", 0.3666, 0.4914, 0.3536], ["O", 0.7362, 0.3, 0.2965], ["Dy", 0.203, 0.2365, 0.3439], ["O", 0.5598, 0.8224, 0.5824], ["O", 0.0389, 0.1652, 0.4309], ["Dy", 0.6957, 0.4538, 0.4327], ["O", 0.7982, 0.5982, 0.3241], ["N", 0.1115, 0.5085, 0.6677], ["Hf", 0.7205, 0.1788, 0.1257], ["N", 0.6691, 0.0449, 0.0188], ["O", 0.229, 0.2966, 0.7146], ["O", 0.443, 0.4061, 0.6947], ["O", 0.2071, 0.0811, 0.8271], ["N", 0.6659, 0.1675, 0.7638], ["O", 0.6641, 0.791, 0.069], ["Dy", 0.4433, 0.514, 0.868], ["N", 0.4081, 0.8885, 0.2004], ["O", 0.2572, 0.1088, 0.512], ["O", 0.4047, 0.136, 0.9976], ["O", 0.6352, 0.7852, 0.3166], ["O", 0.7951, 0.9018, 0.5659], ["Dy", 0.9549, 0.516, 0.2396], ["Dy", 0.0403, 0.3778, 0.7987], ["Dy", 0.6346, 0.9755, 0.6463], ["Hf", 0.5861, 0.7697, 0.9073], ["N", 0.3502, 0.3798, 0.9781], ["Dy", 0.8565, 0.1288, 0.8156], ["Hf", 0.2089, 0.7176, 0.42], ["O", 0.3028, 0.356, 0.4758], ["Dy", 0.4392, 0.2795, 0.1337], ["O", 0.9733, 0.2321, 0.7119], ["Dy", 0.5053, 0.7062, 0.4418], ["O", 0.961, 0.0331, 0.9594], ["O", 0.5687, 0.3046, 0.5238], ["Dy", 0.9398, 0.0045, 0.4818], ["Hf", 0.9091, 0.2504, 0.3408], ["O", 0.2972, 0.3811, 0.2327], ["Dy", 0.3245, 0.7417, 0.1187], ["N", 0.3449, 0.141, 0.2634], ["O", 0.9301, 0.8019, 0.0793], ["O", 0.8086, 0.1341, 0.4546], ["O", 0.0697, 0.6062, 0.3673], ["O", 0.9078, 0.4118, 0.4176], ["O", 0.1934, 0.8648, 0.0506], ["Hf", 0.1462, 0.6827, 0.7236], ["O", 0.5088, 0.0627, 0.512], ["O", 0.9167, 0.8737, 0.3498], ["O", 0.6014, 0.1091, 0.236], ["Dy", 0.1805, 0.4157, 0.0834], ["Dy", 0.3971, 0.2139, 0.5863], ["Dy", 0.7168, 0.5957, 0.7073], ["O", 0.8754, 0.1281, 0.1996], ["Hf", 0.0086, 0.1888, 0.0759], ["O", 0.5436, 0.665, 0.7739], ["O", 0.6208, 0.313, 0.0704], ["Hf", 0.2871, 0.468, 0.6254]]}, "structure_after_r2scan": {"lattice_angstrom": [[11.53, -0.077, 0.075], [-0.077, 11.703, 0.26], [0.075, 0.26, 11.108]], "sites_fractional": [["O", 0.4472, 0.6865, 0.9828], ["Dy", 0.5908, 0.9164, 0.1878], ["Dy", 0.3872, 0.9867, 0.42], ["Dy", 0.7935, 0.7544, 0.4291], ["O", 0.6193, 0.453, 0.8449], ["O", 0.2355, 0.8295, 0.7596], ["O", 0.0141, 0.7542, 0.819], ["Dy", 0.6365, 0.1828, 0.4142], ["Dy", 0.4017, 0.7957, 0.6838], ["Hf", 0.5514, 0.0891, 0.8883], ["O", 0.763, 0.7359, 0.8538], ["N", 0.537, 0.5299, 0.3113], ["Dy", 0.1199, 0.9344, 0.8642], ["Dy", 0.9237, 0.638, 0.9622], ["O", 0.7898, 0.9517, 0.7945], ["O", 0.8582, 0.2405, 0.9986], ["O", 0.8697, 0.6818, 0.6129], ["O", 0.0591, 0.5527, 0.0628], ["Dy", 0.9807, 0.5468, 0.5394], ["N", 0.1267, 0.2763, 0.9701], ["Dy", 0.8076, 0.8974, 0.986], ["Dy", 0.6678, 0.6296, 0.1903], ["O", 0.1231, 0.0807, 0.1874], ["O", 0.7334, 0.427, 0.6327], ["N", 0.3323, 0.5861, 0.4837], ["Hf", 0.2894, 0.2404, 0.8762], ["O", 0.3251, 0.8127, 0.4878], ["Hf", 0.6032, 0.3321, 0.7101], ["O", 0.8815, 0.4882, 0.8472], ["Dy", 0.754, 0.3992, 0.9713], ["N", 0.5279, 0.927, 0.8154], ["O", 0.1744, 0.8125, 0.2706], ["Dy", 0.0346, 0.8973, 0.1808], ["O", 0.4491, 0.2055, 0.7758], ["O", 0.1011, 0.722, 0.5541], ["N", 0.0034, 0.9744, 0.6714], ["O", 0.7997, 0.5344, 0.0876], ["Dy", 0.3008, 0.0255, 0.1302], ["O", 0.3103, 0.6164, 0.7396], ["O", 0.2821, 0.6054, 0.2459], ["N", 0.0326, 0.3217, 0.22], ["Hf", 0.8897, 0.8418, 0.7058], ["Dy", 0.1159, 0.1408, 0.645], ["O", 0.6523, 0.6281, 0.5251], ["Hf", 0.3681, 0.4851, 0.342], ["O", 0.7422, 0.3045, 0.3004], ["Dy", 0.2104, 0.2196, 0.3425], ["O", 0.5367, 0.8566, 0.5484], ["O", 0.0385, 0.1695, 0.4503], ["Dy", 0.6929, 0.4591, 0.4374], ["O", 0.8021, 0.5964, 0.3252], ["N", 0.1118, 0.5111, 0.6812], ["Hf", 0.7309, 0.1627, 0.1346], ["N", 0.6756, 0.0399, 0.0217], ["O", 0.231, 0.3, 0.71], ["O", 0.4377, 0.4224, 0.6947], ["O", 0.2086, 0.0902, 0.8177], ["N", 0.6731, 0.1784, 0.7768], ["O", 0.6566, 0.7875, 0.0627], ["Dy", 0.4388, 0.526, 0.8631], ["N", 0.4094, 0.8818, 0.2128], ["O", 0.2648, 0.1059, 0.5123], ["O", 0.4038, 0.1353, 0.9985], ["O", 0.6434, 0.7771, 0.3117], ["O", 0.7916, 0.8938, 0.5617], ["Dy", 0.9547, 0.5127, 0.239], ["Dy", 0.0351, 0.3788, 0.8144], ["Dy", 0.6393, 0.9804, 0.6398], ["Hf", 0.5798, 0.7757, 0.8988], ["N", 0.3517, 0.3812, 0.9731], ["Dy", 0.8562, 0.1284, 0.8279], ["Hf", 0.2049, 0.7005, 0.4045], ["O", 0.2981, 0.357, 0.4743], ["Dy", 0.4411, 0.2752, 0.1283], ["O", 0.9734, 0.2383, 0.7245], ["Dy", 0.5035, 0.705, 0.4352], ["O", 0.9637, 0.021, 0.984], ["O", 0.5638, 0.3155, 0.5282], ["Dy", 0.931, 0.0071, 0.4732], ["Hf", 0.9108, 0.2579, 0.3567], ["O", 0.303, 0.3629, 0.2315], ["Dy", 0.3089, 0.752, 0.1202], ["N", 0.3671, 0.1348, 0.271], ["O", 0.9206, 0.7821, 0.0838], ["O", 0.8006, 0.1371, 0.4788], ["O", 0.0657, 0.5901, 0.3706], ["O", 0.9034, 0.4122, 0.4279], ["O", 0.1945, 0.8837, 0.0379], ["Hf", 0.1457, 0.6864, 0.7183], ["O", 0.5117, 0.0833, 0.5308], ["O", 0.9225, 0.8759, 0.3436], ["O", 0.6335, 0.0782, 0.2625], ["Dy", 0.1882, 0.4199, 0.0876], ["Dy", 0.3924, 0.2245, 0.5875], ["Dy", 0.7164, 0.5949, 0.7116], ["O", 0.884, 0.1299, 0.2234], ["Hf", 0.0166, 0.1902, 0.0941], ["O", 0.5466, 0.6778, 0.7604], ["O", 0.625, 0.2874, 0.0761], ["Hf", 0.2836, 0.4711, 0.6224]]}, "run_times": ["r²SCAN and HSE06 on the channel's crystal in our DFT code (4 atoms): 11 s on 16 vCPUs (Intel Xeon).", "melt, quench and vibrations of the glass with PET-MAD, 6 runs (100 atoms): 1,062 to 2,662 s each on 4 vCPUs (AMD EPYC, Intel Xeon).", "r²SCAN relaxation of the glass in our DFT code, 6 runs (100 atoms): 320 to 620 s each on 16 vCPUs (Intel Xeon).", "levels of the glass in our DFT code, once with HSE06 and twice with dielectric-dependent PBE0, 6 runs (100 atoms): 466 to 800 s each on 16 vCPUs (Intel Xeon).", "melt and quench of the insulator on the channel with PET-MAD, 10 runs (284 atoms): 561 to 2,391 s each on 16 vCPUs (AMD EPYC, Intel Xeon).", "r²SCAN relaxation of the stack in our DFT code, 10 runs (374 atoms): 471 to 1,195 s each on 16 vCPUs (Intel Xeon)."]}